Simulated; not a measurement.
{"formula": "VCl3", "space_group": "R-3", "property": "relaxed structure and ground state", "method": {"name": "r²SCANh", "program": "dft", "in_general": "The crystal is relaxed with density functional theory in a plane-wave PAW code, using r²SCANh, a hybrid of r²SCAN with a tenth of exact exchange, with spin. DFT starts from a learned potential's guess (PET-MAD or PET-OMat) where that lies near the starting structure, and from the starting structure too where the guess goes far. A few collinear magnetic orders are tried wherever a moment survives, and the relaxation keeps the starting symmetry unless such an order lowers it. All this is at 0 K, for perfectly ordered crystals, without zero-point energy, spin–orbit coupling, a Hubbard U or long-range dispersion forces. Here r²SCAN relaxes each crystal first and searches its magnetic orders. r²SCANh then relaxes it again on a coarser k-mesh, and its energy is corrected to the usual mesh by the change that r²SCAN shows between the two. That leaves an error of about 2 meV per atom in an insulator, and up to 20 in a metal. Where both functionals give a crystal no moments and a gap of over 0.15 eV, and r²SCAN shows that the coarser mesh displaces its structure, that is corrected in the same way."}, "structure": {"cell": {"a": 6.117, "c": 18.173}, "sites": [["V", "6c", 0, 0, 0.1666], ["Cl", "18f", 0.0003, 0.3622, 0.4251]], "relaxed_in": "r²SCANh", "starting_structure": "a measured one from the Crystallography Open Database", "before_relaxation": {"space_group": "R-3", "cell": {"a": 6.012, "c": 17.34}, "sites": [["V", "6c", 0, 0, 0.1667], ["Cl", "18f", 0, 0.3333, 0.422]]}}, "values": {"volume_Å3_per_atom": 24.54, "density_g_per_cm3": 2.66, "band_gap_eV": 2.21, "least_direct_gap_eV": 2.21, "magnetic_order": "antiferromagnetic", "net_spin_moment_μB_per_formula_unit": 0.0, "largest_atomic_spin_moment_μB": 1.74}, "measured": ["Measured at an unlisted temperature: a = 6.012 Å and c = 17.340 Å (Klemm and Krose, Zeitschrift für anorganische und allgemeine Chemie 253, 218, 1947; COD 1536707). Cells that old were often given in kX units, and so may be 0.2% too short. The relaxed volume is 8.5% larger. In the measured cell, the relaxed fractional coordinates put every atom within 0.19 Å of its measured place."], "notes_on_the_results": {"notes": ["Relaxed VCl₃: space group R-3, 8 atoms in the primitive cell, 24.54 Å³ per atom, 2.66 g/cm³", "Neighbours: V has 6 Cl at 2.38 Å [VCl₆ octahedron, angles 84 to 95°]. Cl has 2 V at 2.38 Å (96° apart). The shortest V–V distance is 3.53 Å.", "The strongest bonds, judged by their lengths, form layers, and the shortest contact between those is Cl–Cl at 3.87 Å.", "DFT ends in this structure both from the starting structure and from a learned potential's guess. Those two relaxations were in r²SCAN, from whose result r²SCANh went on.", "Formation energy: −1.769 eV per atom, from bcc V (space group Im-3m) and Cl₂ molecules.", "Magnetism: antiferromagnetic, with no net moment. Spins are opposed in 1/3 of the V–V pairs at 3.53 Å. The spins form (101) layers 1.7 to 3.4 Å apart, two up and two down. The moments within atomic spheres, whose radii are about 0.4 of each atom's shortest bond and so grow with it, are V ±1.74 μB. r²SCAN searched the magnetic orders from 11 collinear starts, and its best with opposed spins was then relaxed in r²SCANh, as were parallel spins. In r²SCANh it lies 1.0 meV per V below them. In r²SCAN itself, the best order with opposed spins lies 1.6 meV per V below parallel spins.", "This order strains the crystal by up to 1.5% and shifts atoms by up to 0.05 Å, which is averaged out in the structure above. Before that averaging, V has 6 Cl (2 at 2.33, 2 at 2.39 and 2 at 2.43 Å).", "r²SCAN had relaxed the crystal to 24.48 Å³ per atom.", "Band gap (r²SCANh): 2.21 eV, direct. That is in the zone of the magnetic cell, which is twice as large as the crystal's primitive cell and folds its bands. On this structure r²SCAN's gap is 0.88 eV, and direct."]}, "run_times": {"this_calculation": ["r²SCAN single point, 5 runs (spin-polarised): from 13 s (8 atoms, 4×4×4 k-mesh) to 35 s (16 atoms, 50 k-points, light settings) on 4 vCPUs (Intel Xeon), summing to 1.9 min.", "r²SCAN relaxation, 21 runs (spin-polarised): from 5 s (8 atoms, 200 k-points, 2 steps) to 2.7 min (32 atoms, 30 k-points, 14 steps) on 16 vCPUs, summing to 14 min.", "r²SCAN single point, 11 runs: from 4 s (8 atoms, 100 k-points, light settings) to 27 s (8 atoms, 6×6×6 k-mesh, spin-polarised) on 4 vCPUs (Intel Xeon), summing to 1.8 min.", "r²SCAN single point, 23 runs (spin-polarised): from 5 s (16 atoms, 32 k-points, light settings) to 35 s (32 atoms, 32 k-points, light settings) on 16 vCPUs, summing to 4.6 min.", "r²SCANh single point, 2 runs (16 atoms, 32 k-points, spin-polarised): 61 to 66 s each on 32 vCPUs.", "r²SCANh single point (16 atoms, 18 k-points, spin-polarised): 41 s on 16 vCPUs (Intel Xeon).", "PBEsol+U single point, 4 runs (16 atoms, 8 k-points, spin-polarised): 8 to 14 s each on 4 vCPUs (Intel Xeon), summing to 46 s.", "PBEsol+U search for the lowest filling of the orbitals, 2 runs (16 atoms, 8 k-points, spin-polarised, light settings): 58 to 91 s each on 4 vCPUs (Intel Xeon).", "r²SCANh single point, 2 runs (16 atoms, 32 k-points, spin-polarised): 7.3 to 8.9 min each on 32 vCPUs (Intel Xeon).", "r²SCANh relaxation, 2 runs (16 atoms, 32 k-points, spin-polarised, 6 steps): 2.8 to 4.6 min each on 32 vCPUs (Intel Xeon).", "r²SCAN single point with band energies, 2 runs (16 atoms, 108 k-points, spin-polarised): 35 s (bands at 15 k-points) and 66 s (bands at 193 k-points) on 16 vCPUs (Intel Xeon).", "r²SCANh single point with band energies (16 atoms, 18 k-points, bands at 3 k-points, spin-polarised): 65 s on 16 vCPUs (Intel Xeon).", "Together these used 20 vCPU-hours."]}}